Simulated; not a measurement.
{"formula": "Sc2ZrPtO", "space_group": "P4/mmm", "property": "orbital make-up of the electronic states", "method": {"name": "r²SCAN, with Löwdin's projections of the states", "program": "our DFT code", "known_error": "In our tests on 61 crystals, our DFT code and VASP agreed within 0.05 eV on a centre and 1 point on a share nine times in ten, but another choice of orbitals often changes a share by 10 to 60% of itself, and typically moves a centre by 0.1 eV, or by 0.3 for an early metal's d and 0.7 for a metal's p."}, "notes": ["Our DFT code projects the states on free atoms' orbitals, made orthogonal by Löwdin's method, and our own script averages over energy, so counts and shares are approximate.", "A shell's centre is the mean energy of the middle 80% of its filled states, over all its element's atoms, and its marks are the means around their 10% and 90% points. Its count includes its share of the bonds, so a formally empty shell has one too.", "What a shell has below the lowest energy that is counted, as in the 2s bands of N, O and F, is left out, so its count can be short.", "Energies are from the Fermi level, and states are counted down to −12 eV. A shell may have gaps between its marks, so its centre is a mean and needn't be a level. Weight in a distant band can pull a mark far out, and the centre too.", "Densities of states are of both spins, and are converged to about 5%, except beside narrow peaks and in dips. Those at the Fermi level are averaged over about 0.1 eV, so beside a steep edge they take in its tail.", "The rest of the states lies in shells that aren't named, such as most elements' outer s, or in no orbital, as between the atoms. Most metals' empty p shells aren't projected on, so their neighbours' counts and shares take in part of that weight.", "The d shell of Sc is wide enough to take in part of the neighbours' states, so its weight in the filled states and at the Fermi level can be too high.", "These states are calculated without spin–orbit coupling, which would split Pt 5d."], "structure": {"cell": {"a": 4.29, "c": 4.428}, "sites": [["Sc", "2e", 0, 0.5, 0.5], ["Zr", "1a", 0, 0, 0], ["Pt", "1c", 0.5, 0.5, 0], ["O", "1b", 0, 0, 0.5]], "relaxed_in": "r²SCAN", "starting_structure": "a calculated one from the Alexandria database"}, "values": {"filled_shells": {"Sc 3d": {"electrons_per_atom": 1.8, "centre_eV": -2.12, "lower_mark_eV": -6.8, "upper_mark_eV": -0.2}, "Zr 4d": {"electrons_per_atom": 3.0, "centre_eV": -2.13, "lower_mark_eV": -6.6, "upper_mark_eV": -0.3}, "Pt 5d": {"electrons_per_atom": 8.9, "centre_eV": -3.3, "lower_mark_eV": -3.8, "upper_mark_eV": -2.3}, "O 2p": {"electrons_per_atom": 4.9, "centre_eV": -7.38, "lower_mark_eV": -8.2, "upper_mark_eV": -6.5}}, "states_at_the_fermi_level_per_eV_per_atom": 0.75, "mean_states_per_eV_per_atom_in_ranges_from_the_fermi_level": {"−1.5 to 0 eV": 0.65, "−0.3 to 0 eV": 0.77, "0 to 0.3 eV": 0.49, "0 to 1.5 eV": 0.75}, "shares_at_the_fermi_level_percent": {"Sc 3d": 50, "Zr 4d": 22, "Pt 5d": 10, "the rest": 17}, "states_at_the_fermi_level_per_eV_per_atom_of_its_element": {"Sc 3d": 0.95, "Zr 4d": 0.84, "Pt 5d": 0.37, "O 2p": 0.018}}, "ground_state": {"method": "r²SCAN", "program": "our DFT code", "energy_above_hull_meV_per_atom": 118, "magnetic_order": "none"}, "notes_on_the_results": {"notes": ["Within 1.5 eV of the Fermi level the density of states, per eV and atom and averaged over about 0.1 eV, is highest (1.27) at +1.05 eV. Within 1.5 eV of the Fermi level it is lowest (0.31) at −1.30 eV."]}, "run_times": {"this_property": ["Our DFT code, r²SCAN single point with density of states (5 atoms, 8×8×8 k-mesh, 15×15×15 k-mesh for the density of states): 38 s on 4 vCPUs (Intel Xeon)."]}}